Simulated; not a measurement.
{"formula": "CuScHfS4", "space_group": "Imma", "property": "point defect", "of": {"defect": "Cu on Sc's site"}, "method": {"name": "r²SCAN supercell at one k-point, searched from several starting structures in PBEsol, corrected for its size, and set against HSE06's band edges", "program": "VASP 6.6.1, with our DFT code for the band edges and the permittivity, our DFT code for the search for higher spins, and pydefect 0.10.1 for the correction"}, "notes": ["Charges from 0 to −4 were calculated, in a supercell of 56 atoms whose images lie 10.4 Å apart. There, at one mean-value k-point, away from Γ, VASP relaxed 16 defect structures with PBEsol, and then, with r²SCAN, the best at each charge that the defect held. A relaxation stops, often at its first step in the second functional, once it is predicted to gain under 4 meV more in the first or 8 meV in the second, and that gain is counted. One that runs out of steps may have up to 50 meV left. The size correction (after Kumagai and Oba) uses a static permittivity of 18 to 27 by axis, from our DFT code's perturbation theory with r²SCAN. That functional gives this crystal a direct gap of only 0.18 eV, so the permittivity is a rough one, from a coarse k-mesh that avoids the points of high symmetry.", "The remaining notes are on the crystal's structure and ground state.", "r²SCAN puts Cu's and Ag's filled d levels too high, so such a compound's gap is typically 0.6 to 1.1 eV too narrow, and can close."], "caution": "Some of these results are doubtful; see the notes after them.", "structure": {"cell": {"a": 7.343, "b": 7.343, "c": 10.401}, "sites": [["Cu", "4e", 0, 0.25, 0.6202], ["Sc", "4a", 0, 0, 0], ["Hf", "4c", 0.25, 0.25, 0.25], ["S", "8h", 0, 0.0076, 0.2493], ["S", "8i", 0.2442, 0.25, 0.0066]], "relaxed_in": "r²SCAN", "starting_structure": "a calculated one from the Alexandria database"}, "values": {"host_band_gap_eV": 0.9, "stable_charges": null, "transition_levels": [{"charges": "0/-1", "above_valence_band_eV": null, "below_conduction_band_eV": null}, {"charges": "-1/-2", "above_valence_band_eV": 0.86, "below_conduction_band_eV": 0.04}], "formation_energy_with_fermi_level_at_valence_band_top_eV": {"0": null, "-1": 1.42, "-2": 2.27}, "formation_energy_with_fermi_level_in_mid_gap_eV": null, "growth_for_these_energies": {"favours_the_defect": "most", "chemical_potentials_from_elements_at_0_K_eV": {"Cu": -0.43, "Sc": -5.47}, "in_equilibrium_with": ["solid HfS₂ from the Materials Project", "solid CuS from the Materials Project"]}, "opposite_growth": {"chemical_potentials_from_elements_at_0_K_eV": {"Cu": 0.0, "Sc": -3.44}, "in_equilibrium_with": ["elemental Cu", "solid HfS₂ from the Materials Project", "solid Sc₂S₃ from the Materials Project"], "adds_to_formation_energy_eV": 1.59}, "unpaired_electrons": {"0": null, "-1": 1, "-2": 0}}, "ground_state": {"method": "r²SCAN", "program": "our DFT code", "energy_above_hull_meV_per_atom": 0, "magnetic_order": "none"}, "notes_on_the_results": {"notes": ["Aligned by the mean electrostatic potential, HSE06's valence-band top lies 0.51 eV below r²SCAN's, and its conduction-band bottom 0.19 eV above r²SCAN's, whose gap is 0.20 eV with the supercell's settings. These values leave out spin–orbit coupling, which hardly changes the ground state's gap. Unless it is said below, a deep level stays put while those edges move, so its depth changes by that edge's shift.", "At a charge of −2, it has 3 S at 2.27 to 2.40 Å, where Sc had 6 S at 2.57 to 2.59 Å (of which 3 S are now 2.77 to 3.28 Å away), and lies 0.7 Å off the site. At a charge of −1, with one unpaired electron and 41% of the atoms' spin on one Cu, it has 6 S at 2.46 to 2.76 Å, where Sc had 6 S at 2.57 to 2.59 Å. At a charge of 0, with two unpaired electrons, it has 6 S at 2.49 to 2.53 Å, where Sc had 6 S at 2.57 to 2.59 Å.", "Where a closed shell's last filled and first empty orbitals lay close in energy and were at least partly localised, our DFT code relaxed it in r²SCAN both without spin and as a triplet. For the charge of 0, where they lay 0.15 eV apart, the triplet was then relaxed in VASP too, and there it lies 0.08 eV lower than the closed shell, and so takes its place. So the spin at 0 is unsure in r²SCAN. No state with opposed spins and no net moment was sought.", "The following capture's numbers are only for information, and aren't settled, since the energy of one of its two charges isn't. At a charge of −1 the defect can capture a hole from the valence-band top, which frees 0.51 eV. The atoms then move, and give 0.15 eV to phonons, so the emission peaks at 0.35 eV. Of that relaxation, 0.07 eV is the correction for the cell's size, mostly for the ions' polarisation beyond it. The motion and its forces are only those within the cell. By the forces that set off that motion, the phonons' mean energy is 13 meV, and so the Huang–Rhys factor is 12. That makes the band 0.11 eV wide at half its height in the cold, and 0.21 eV at 300 K. The two states' parabolas cross 0.20 eV up, which is the classical barrier to capture without light. Any error in HSE06's gap passes into these energies. Stiff modes rule the phonons' mean energy, so the Huang–Rhys factor is a lower bound. This isn't the light of a transition within Cu's own d or f shells, which wasn't calculated. In our tests in GaN, this method's emission peaks were 0.15 to 0.9 eV too low.", "Where Cu has a partly filled d or f shell, its levels are less sure, since r²SCAN misplaces such a shell. No run was made at a positive charge, since the search stops where PBEsol shows no level of the defect's own for more holes, so such a state isn't ruled out. That near the conduction-band bottom, and at so high a charge, (−1/−2) may not lie in the gap at all, given the error of the correction for the cell's size.", "This method gives each carrier all of its band edge's move from r²SCAN to HSE06, or none of it, though a carrier may really take a part. Carriers that several atoms near the defect share are given none, which may leave the calculated state too low at a charge of 0 and −1. So the energy at a charge of 0 turns on that, and isn't settled. That leaves the list of stable charges and the level (0/−1) unsettled.", "These numbers aren't settled, and are only for information. The charges that came out stable are 0, −1 and −2. With the Fermi level at the valence-band top, the formation energy came out at 0.91 eV at a charge of 0. Counted from the valence-band top, the runs put the level (0/−1) at 0.51 eV. In mid-gap the formation energy came out at 0.91 eV.", "The level (−1/−2) lies inside r²SCAN's own conduction band, and would leave the gap if it moved with that edge to HSE06's. Each charge's spin was chosen at a k-point that splits degenerate levels, and in PBEsol unless another came close there or a triplet was run as above, so a higher one may be the true one. Only the nearest neighbours are listed, so longer bonds may be left out."], "on_the_method": {"known_error": "This sort of defect wasn't checked systematically, but donors' levels deeper than 0.1 eV were 0.4 eV from measured ones on average, and anion vacancies' 0.6 eV; formation energies were 0.5 eV off for Schottky and Frenkel pairs, nearly all in halides, and a like calculation of neutral oxygen vacancies was 0.8 eV off."}}, "run_times": {"this_property": ["Our DFT code, r²SCAN single point (14 atoms, 3×3×3 k-mesh): 8 s on 4 vCPUs (Intel Xeon).", "Our DFT code, HSE06 single point, 2 runs (14 atoms, 4×4×4 k-mesh): 56 to 70 s each on 16 vCPUs (Intel Xeon).", "Our DFT code, HSE06 single point with band energies (14 atoms, 4×4×4 k-mesh, bands at 4 k-points): 2.4 min on 16 vCPUs (Intel Xeon).", "Our DFT code, r²SCAN single point with band energies (14 atoms, 4×4×4 k-mesh, bands at 4 k-points): 14 s on 4 vCPUs (Intel Xeon).", "Our DFT code, r²SCAN DFPT permittivity and Born charges with their ground state (14 atoms, 3×3×3 k-mesh): 2.5 min on 16 vCPUs (Intel Xeon).", "Our DFT code, r²SCAN DFPT Γ-point phonons with their ground state (14 atoms, 3×3×3 k-mesh): 11 min on 16 vCPUs (Intel Xeon).", "pydefect, finite-size charge corrections, 16 runs: 1 to 4 s each on 4 vCPUs (AMD EPYC), summing to 21 s.", "Our DFT code, r²SCAN relaxation of a supercell's atoms, to compare its spins, 2 runs (56 atoms, 1 k-point): 51 s (2 steps) and 3.5 min (spin-polarised, 5 steps) on 4 vCPUs (Intel Xeon).", "Its runs, timed or not, include those on the perfect crystal, and any on an element, but not those behind its hull of competing phases."]}}